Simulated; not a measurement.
{"formula": "Sr2Pd3GeSb4", "space_group": "P-4m2", "property": "optical response and colour of a metal", "method": {"name": "r²SCAN", "program": "dft", "known_error": "In our tests on 21 metals, its reflectance near 633 nm missed the measured one by 4 percentage points in the median, but by 19 to 28 in copper, TiN and AuAl₂, and in an earlier test by 38 in VN."}, "notes": ["The spectrum is that of independent particles, without local fields or spin–orbit coupling. The free electrons' damping isn't calculated, but taken as 0.1 eV. The transitions between bands are smeared by 0.1 eV, and their lifetimes, which would smooth peaks and dips, are left out.", "A reflectance is a flat surface's at normal incidence, and the colour is that of its mirror reflection in daylight. They and ε are means over polarisations. The film is free-standing and has that mean ε, and the sunlight is AM1.5G. The sphere is far smaller than the wavelength, and a value for a range is a mean over photon energy.", "The lowest plasmon is taken as the first energy at which ε₁ rises through zero with an ε₂ under 2, or under 5 if that zero is sharp. The strongest peak of energy loss can lie far higher. Over 8 eV ε₁ often grazes zero, so the plasmon can be many eV wide, and another zero could have counted. Its energy hasn't been tested against measurement."], "structure": {"cell": {"a": 4.767, "c": 10.679}, "sites": [["Sr", "2g", 0, 0.5, 0.2496], ["Pd", "1a", 0, 0, 0], ["Pd", "2g", 0, 0.5, 0.6217], ["Ge", "1b", 0.5, 0.5, 0], ["Sb", "1c", 0.5, 0.5, 0.5], ["Sb", "1d", 0, 0, 0.5], ["Sb", "2g", 0, 0.5, 0.868]], "relaxed_in": "r²SCAN", "starting_structure": "a calculated one from the Alexandria database"}, "values": {"unscreened_plasma_energy_of_free_electrons_eV": 3.66, "least_unscreened_plasma_energy_over_polarisations_eV": 1.69, "polarisation_of_plasmon_and_onset": "across c", "lowest_plasmon_eV": 13.38, "interband_onset_eV": null, "reflectance_percent": {"450 nm": 45, "550 nm": 44, "633 nm": 46, "650 nm": 46}, "permittivity_at_633_nm": {"ε1": 2.1, "ε2": 12}, "interband_ε2": {"0.5 eV": 108, "0.75 eV": 43, "1 eV": 18, "1.25 eV": 13, "1.5 eV": 11, "2 eV": 13, "3 eV": 12, "5 eV": 7.4}, "colour_CIELAB": {"L*": 73, "a*": 2, "b*": 0, "C*": 2}, "sunlight_absorbed_by_an_opaque_piece_percent": 45, "daylight_through_a_10_nm_film_percent": 34, "width_of_hyperbolic_range_eV": 0.0, "absorption_of_a_small_sphere_in_water_um2_per_um3": {"400 to 700 nm": 18, "700 to 1350 nm": 8.1}, "mean_interband_ε2_from_800_to_2500_nm": 32}, "ground_state": {"method": "r²SCAN", "program": "dft", "energy_above_hull_meV_per_atom": 76, "magnetic_order": "none"}, "notes_on_the_results": {"notes": ["The free electrons' plasma energy is 3.66 eV (4.3 across c and 1.7 along c). The plasmon is given for light polarised across c, where the crystal conducts best. That polarisation's ε₁ first rises through zero at 2.31 eV, but with an ε₂ of 11 that is too damped to count as a plasmon. The lowest zero that is sharp, or has little loss, is the plasmon at 13.38 eV.", "For light polarised across c, the ε₂ of the transitions between bands is already over 1 at 0.3 eV, the lowest energy that is looked at, so no onset is given. A clear window, in which it stays under 1 just above the plasmon, is looked for only where the plasmon lies under 5 eV.", "At 633 nm, by axis, ε is −1.5 + 12i across c and 9.3 + 12i along c. Depending on the polarisation, it reflects 48% across c and 40% along c, a contrast of 8 points.", "The absorption of a small sphere of it in water has no strong, clear peak between 0.5 and 5 eV, but rises to 68 μm² per μm³ by 5 eV. The sphere's plasmon needs ε₁ near −3.5 and a small ε₂.", "From 3.03 eV to 4.31 eV, ε₁ is negative for one polarisation and positive for another, and that is the widest of several such stretches. But to count as hyperbolic it has to be larger in size than ε₂ in both, and no such range is 0.05 eV wide. Within that stretch it comes nearest at 3.48 eV, where ε is −1.3 + 10i across c and 1.5 + 11i along c."]}, "run_times": {"this_property": ["r²SCAN single point with independent-particle optics (10 atoms, 256 k-points, 128-point k-mesh for the optics, 168 bands, k·p interpolation between the k-points): 2.2 min on 4 vCPUs (AMD EPYC)."]}}